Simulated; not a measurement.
{"formula": "Ti2CuGa", "space_group": "P4/mmm", "property": "relaxed structure and formation energy", "method": {"name": "r²SCAN", "program": "dft", "known_error": "On alloys and other crystals with few anions or none in our tests, it missed measured formation enthalpies by 0.05 eV per atom and volumes by 1.5% on average. Its competing phases and elements may have used any of our builds. Put on one zero, their energies agreed within 0.13 meV per atom in nine of ten, but about one magnetic run in fifty ended in another state."}, "notes": ["A learned potential took the relaxation's first steps, and DFT finished it. No distortion of lower symmetry was looked for, except any that an order of spins or orbitals brings, so the crystal may be unstable against one.", "The hull is built from a list of measured and predicted phases of these elements, in the same method. Most of those were relaxed by a learned potential and then loosely by DFT, which in a few left the potential's cell as it was.", "In our tests the cohesive energies of 22 transition metals missed by 0.4 eV per atom on average, and a compound carries its elements' errors in proportion.", "The states at the Fermi level are averaged over about 0.1 eV.", "The formation energy is relative to ω-Ti (lower in r²SCAN than its usual form), fcc Cu and α-Ga.", "r²SCAN can give a metal moments that are too large, or that the real one lacks, and can choose the wrong order."], "structure": {"cell": {"a": 2.792, "c": 7.65}, "sites": [["Ti", "2g", 0, 0, 0.239], ["Cu", "1c", 0.5, 0.5, 0], ["Ga", "1d", 0.5, 0.5, 0.5]], "relaxed_in": "r²SCAN", "before_relaxation": {"source": "a calculated one from the Alexandria database", "space_group": "P4/mmm", "cell": {"a": 2.817, "c": 7.58}, "sites": [["Ti", "2g", 0, 0, 0.2434], ["Cu", "1c", 0.5, 0.5, 0], ["Ga", "1d", 0.5, 0.5, 0.5]]}}, "values": {"formation_energy_eV_per_atom": -0.311, "energy_above_hull_meV_per_atom": 62, "cohesive_energy_eV_per_atom": 4.34, "band_gap_eV": 0.0, "states_at_fermi_level_per_eV_per_atom": 0.62, "unenhanced_sommerfeld_coefficient_mJ_per_K2_per_mol_of_atoms": 1.46, "density_g_per_cm3": 6.38, "volume_Å3_per_atom": 14.91, "magnetic_order": "antiferromagnetic", "kind_of_order_is_decided_in_this_method": true, "net_moment_μB_per_formula_unit": 0.0, "dimensions_of_bonding": 3, "is_polar": false, "nearest_neighbours_Å": {"Ti–Cu": 2.69, "Ga–Ga": 2.79}, "neighbours": {"Ti": "4 Cu at 2.69 Å, 4 Ti at 2.79 Å and 4 Ga at 2.81 Å [cuboctahedron]", "Cu": "8 Ti at 2.69 Å and 4 Cu at 2.79 Å [cuboctahedron]", "Ga": "4 Ga at 2.79 Å and 8 Ti at 2.81 Å [cuboctahedron]"}, "shortest_distances_of_other_pairs_Å": {"Cu–Ga": 3.82}, "lowest_mixture_of_other_formulas": [{"formula": "Ti5Ga3", "space_group": "I4/mcm", "share_of_atoms": 0.667, "formation_energy_eV_per_atom": -0.507, "structure_is_from": "the Materials Project"}, {"formula": "TiCu4", "space_group": "Pnma", "share_of_atoms": 0.208, "formation_energy_eV_per_atom": -0.091, "structure_is_from": "the Materials Project"}, {"formula": "TiCu2", "space_group": "Cmcm", "share_of_atoms": 0.125, "formation_energy_eV_per_atom": -0.129, "structure_is_from": "the Materials Project"}], "energy_above_that_mixture_meV_per_atom": 62}, "notes_on_the_results": {"notes": ["Another structure of this formula, one from Alexandria in space group P4/mmm too but with its atoms arranged differently, lies 33 meV per atom below the crystal. That structure has a formation energy of −0.344 eV per atom and 14.9 Å³ per atom, and is listed with 4 atoms in its primitive cell. On its own mesh of k-points, that structure's gap is zero in r²SCAN."]}, "run_times": {"relaxation_and_ground_state": ["The learned potential PET-MAD, first guess at the structure, which DFT may not use (4 atoms): 11 s on 4 vCPUs (Intel Xeon).", "r²SCAN single point, 13 runs: from 6 s (4 atoms, 588 k-points, light settings) to 33 s (8 atoms, 324 k-points, spin-polarised, light settings) on 4 vCPUs, summing to 3.0 min.", "r²SCAN single point (8 atoms, 1,734 k-points, spin-polarised): 10 s on 16 vCPUs (AMD EPYC).", "r²SCAN relaxation, 2 runs (4 atoms, spin-polarised): 32 s (845 k-points, 6 steps) and 41 s (600 k-points, 5 steps) on 4 vCPUs (Intel Xeon).", "r²SCAN relaxation, 4 runs (spin-polarised): from 20 s (8 atoms, 300 k-points, 6 steps) to 33 s (8 atoms, 1,734 k-points, 5 steps) on 16 vCPUs, summing to 1.7 min.", "r²SCAN single point, 4 runs (8 atoms, spin-polarised, light settings): from 53 s to 62 s (both of those: 400 k-points) on 4 vCPUs (Intel Xeon), summing to 3.8 min.", "r²SCAN single point with band energies (8 atoms, 1,734 k-points, bands at 198 k-points, spin-polarised): 15 s on 16 vCPUs (AMD EPYC).", "Together these used 67 vCPU-minutes."]}}